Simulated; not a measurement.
{"formula": "BaBe(PO4)F", "space_group": "Cc", "property": "spontaneous polarisation and its reversal", "method": {"name": "r²SCAN, by the Berry phase along a path from a relaxed non-polar structure, at 0 K", "program": "The DFT code, with our own scripts for that structure, the path, the branch and the barrier", "known_error": "The error of these figures isn't known, since our tests against measurement counted no such run."}, "notes": ["Of five far references that were found, DFT was given only the one that a learned potential, PET-OMat, chose after relaxing each itself. No value here is the potential's.", "References were sought only in the crystal's primitive cell. An antipolar order that needs a larger cell wasn't tried, and could lie far lower, even below the crystal.", "The search can miss a real ferroelectric, as in our tests it did NaNO₂, which reverses by turning its groups.", "The remaining notes are on the crystal's structure and ground state.", "The gap in r²SCAN is typically 20 to 30% too narrow, by our tests."], "caution": "Some of these results are doubtful; see the notes after them.", "values": {"spontaneous_polarisation_μC_per_cm2": null, "switching_barrier_upper_bound_meV_per_atom": null, "polar_well_depth_upper_bound_meV_per_atom": null, "ideal_switching_field_upper_bound_MV_per_cm": null}, "structure": {"cell": {"a": 6.888, "b": 6.891, "c": 9.053, "beta": 111.98}, "sites": [["Ba", "4a", 0, 0.1255, 0], ["Be", "4a", 0.0933, 0.3831, 0.6643], ["P", "4a", 0.4303, 0.1362, 0.8349], ["O", "4a", 0.0075, 0.4354, 0.8029], ["O", "4a", 0.0871, 0.2067, 0.3406], ["O", "4a", 0.2148, 0.1767, 0.7023], ["O", "4a", 0.3985, 0.1256, 0.9951], ["F", "4a", 0.2468, 0.4558, 0.153]], "relaxed_in": "r²SCAN", "starting_structure": "a measured one from the Crystallography Open Database"}, "ground_state": {"method": "r²SCAN", "program": "dft", "energy_above_hull_meV_per_atom": 0, "magnetic_order": "none"}, "notes_on_the_results": {"notes": ["This run failed a check, so its figures are only in these notes, as calculated, and aren't given as values. The route that was found is so long and so high that it says little of the crystal's own polarisation.", "The polarisation came out as 54.3 μC/cm², along [1 0 −0.18]. The polarisation is the change from the reference, a non-polar structure halfway to the reversed crystal, on the one branch that the Berry phase follows over 11 points of a path from there to the crystal, which are interpolated and not relaxed. It is the charge that this route carries, and one that moves other atoms, or turns whole molecules, can give another size or the opposite sign.", "Relaxed with its symmetry held, the reference has space group C2/c, and came out 337 meV per atom above the crystal.", "With its own axes and origin, it has a = 7.18 Å, b = 7.135 Å, c = 8.287 Å and beta = 95.77°, with Ba at 4c (0.25, 0.25, 0), Be at 4d (0.25, 0.25, 0.5), P at 4e (0, 0.4693, 0.25), O at 8f (0.1014, 0.4095, 0.6358), O at 8f (0.146, 0.3397, 0.3423) and F at 4a (0, 0, 0).", "From the reference to the crystal, the crystal's sites move along the polarisation by Ba +0.79, Be +0.59, P −0.11, O1 −0.25, O2 +0.04, O3 −0.02, O4 −0.30 and F 0.00 Å, measured from the mean of the F atoms. The largest shift in any direction is 1.64 Å, of Ba.", "Barrier to reversal: 337 meV per atom, since the reference is the top of the path. Another route could be easier.", "Ideal switching field: 182 MV/cm, from the path's steepest slope of the energy against the polarisation, with the whole crystal turning over at once. Real crystals switch at far lower fields, by moving the walls between domains, if they don't break down first.", "The path has a gap at every point that was calculated, and the reference's is 6.45 eV.", "The search found only far references, which take a large shear, or a shift of over 1.2 Å for some atom or 0.56 Å as a root mean square. A real crystal may well not switch by so long a route.", "A path with a barrier of over 300 meV per atom doesn't show that a field could reverse the crystal.", "The remaining notes are on the crystal's structure and ground state.", "The crystal's relaxation began in space group P1 with 16 atoms in the primitive cell, and ended within 0.03 Å of the higher symmetry of space group Cc."]}, "run_times": {"this_property": ["The learned potential PET-OMat, screening of polarisation-switching paths (16 atoms, 5 paths): 28 s on 4 vCPUs (AMD EPYC).", "r²SCAN relaxation, 2 runs (16 atoms, 48 k-points): 4 s (2 steps) and 8 s (11 steps) on 16 vCPUs.", "r²SCAN single point (16 atoms, 192 k-points): 8 s on 16 vCPUs (Intel Xeon).", "r²SCAN single point with band energies (16 atoms, 48 k-points, bands at 78 k-points): 5 s on 16 vCPUs (AMD EPYC).", "r²SCAN single point with band energies (16 atoms, 48 k-points, bands at 12 k-points): 6 s on 4 vCPUs (AMD EPYC).", "r²SCAN single point with Berry-phase polarisation, 11 runs (16 atoms, 75 k-points): 7 to 9 s each on 4 vCPUs (AMD EPYC), summing to 89 s.", "Together these used 15 vCPU-minutes."]}}